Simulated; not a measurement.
{"formula": "Rb4Au7Sn2", "space_group": "R-3m", "property": "optical response and colour of a metal", "method": {"name": "r²SCAN", "program": "dft", "known_error": "In our tests on 21 metals, its reflectance near 633 nm missed the measured one by 4 percentage points in the median, but by 19 to 28 in copper, TiN and AuAl₂, and in an earlier test by 38 in VN."}, "notes": ["The spectrum is that of independent particles, without local fields or spin–orbit coupling. The free electrons' damping isn't calculated, but taken as 0.1 eV. The transitions between bands are smeared by 0.1 eV, and their lifetimes, which would smooth peaks and dips, are left out.", "A reflectance is a flat surface's at normal incidence, and the colour is that of its mirror reflection in daylight. They and ε are means over polarisations. The film is free-standing and has that mean ε, and the sunlight is AM1.5G. The sphere is far smaller than the wavelength, and a value for a range is a mean over photon energy. The dip is the lowest clear local minimum from 390 to 750 nm, and its place is only rough.", "r²SCAN puts the filled d bands of Au too high, so any transitions from them begin too low, in a true metal by some tenths of an eV.", "The lowest plasmon is taken as the first energy at which ε₁ rises through zero with an ε₂ under 2, or under 5 if that zero is sharp."], "values": {"unscreened_plasma_energy_of_free_electrons_eV": 2.43, "least_unscreened_plasma_energy_over_polarisations_eV": 2.14, "polarisation_of_plasmon_and_onset": "along c", "lowest_plasmon_eV": null, "interband_onset_eV": null, "reflectance_percent": {"450 nm": 51, "550 nm": 38, "633 nm": 34, "650 nm": 38}, "permittivity_at_633_nm": {"ε1": 3.2, "ε2": 8.7}, "dip_in_reflectance": {"wavelength_nm": 620, "reflectance_percent": 33}, "interband_ε2": {"0.5 eV": 22, "0.75 eV": 12, "1 eV": 8.8, "1.25 eV": 10, "1.5 eV": 11, "2 eV": 8.3, "3 eV": 8.0, "5 eV": 3.6}, "colour_CIELAB": {"L*": 68, "a*": -2, "b*": -12, "C*": 12}, "sunlight_absorbed_by_an_opaque_piece_percent": 58, "daylight_through_a_10_nm_film_percent": 37, "width_of_hyperbolic_range_eV": 0.0, "absorption_of_a_small_sphere_in_water_um2_per_um3": {"400 to 700 nm": 19, "700 to 1350 nm": 7.0}, "mean_interband_ε2_from_800_to_2500_nm": 12}, "structure": {"cell": {"a": 6.851, "c": 29.184}, "sites": [["Rb", "6c", 0, 0, 0.1877], ["Rb", "6c", 0, 0, 0.3157], ["Au", "3a", 0, 0, 0], ["Au", "18h", 0.1355, 0.8645, 0.077], ["Sn", "6c", 0, 0, 0.4502]], "relaxed_in": "r²SCAN", "starting_structure": "a measured one from the Crystallography Open Database"}, "ground_state": {"method": "r²SCAN", "program": "dft", "energy_above_hull_meV_per_atom": 0, "magnetic_order": "none"}, "notes_on_the_results": {"notes": ["The free electrons' plasma energy is 2.43 eV (2.1 across c and 2.9 along c). The plasmon is given for light polarised along c, where the crystal conducts best. That polarisation's ε₁ first rises through zero at 0.85 eV, but with an ε₂ of 6.9 that is too damped to count as a plasmon. That polarisation has no plasmon up to 20 eV.", "Up to 8 eV, the mean ε₂ of the transitions between bands has local peaks of 15 at 1.7 eV and 16 at 2.5 eV. For light polarised along c, the ε₂ of the transitions between bands is already over 1 at 0.3 eV, the lowest energy that is looked at, so no onset is given.", "At 633 nm, depending on the polarisation, it reflects 37% across c and 28% along c, a contrast of 9 points.", "Between 0.5 and 5 eV, a small sphere of it in water absorbs with its most prominent peak at 1.92 eV, where its cross-section for each volume is 16 μm² per μm³ and ε is 1.6 + 6.4i for the polarisation that absorbs most. By 5 eV that cross-section has risen further, to 90. The sphere's plasmon needs ε₁ near −3.5 and a small ε₂.", "From 2.98 eV to 3.69 eV, ε₁ is negative for one polarisation and positive for another, and that is the widest of several such stretches. But to count as hyperbolic it has to be larger in size than ε₂ in both, and no such range is 0.05 eV wide. Within that stretch it comes nearest at 3.40 eV, where ε is −1.9 + 7.0i across c and 1.4 + 6.8i along c."]}, "run_times": {"this_property": ["r²SCAN single point with independent-particle optics (13 atoms, 196 k-points, 107 empty bands): 23 min on 4 vCPUs (AMD EPYC)."]}}